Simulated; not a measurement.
{"formula": "SrSb2F12", "space_group": "C2", "property": "band gap", "method": {"name": "HSE06, without phonons or spin–orbit coupling, but for the values that name the coupling", "program": "dft"}, "notes": ["The change that spin–orbit coupling makes to the gap is from HSE06 made self-consistent with it.", "Coordinates of k are in the reciprocal axes of the conventional cell."], "caution": "The crystal's structure or ground state is in some doubt; see the notes after the results.", "structure": {"cell": {"a": 5.233, "b": 8.953, "c": 9.704, "beta": 100.85}, "sites": [["Sr", "2a", 0, 0, 0], ["Sb", "4c", 0.0968, 0.6645, 0.2809], ["F", "4c", 0.0723, 0.5156, 0.8521], ["F", "4c", 0.1104, 0.8017, 0.8509], ["F", "4c", 0.1663, 0.1791, 0.8513], ["F", "4c", 0.1815, 0.6529, 0.6251], ["F", "4c", 0.2004, 0.0131, 0.625], ["F", "4c", 0.2334, 0.325, 0.6215]], "relaxed_in": "r²SCAN+rVV10", "starting_structure": "a guess, made by putting other elements into another crystal's structure, and relaxing or resizing it with learned potentials"}, "values": {"band_gap_eV": 7.31, "gap_type": "indirect", "valence_top_at": "zone-boundary point k = (0, 1, 0)", "conduction_bottom_at": "Γ", "least_direct_gap_eV": 7.39, "least_direct_gap_at": "Γ", "band_gap_with_spin_orbit_eV": 7.32, "least_direct_gap_with_spin_orbit_eV": 7.38}, "ground_state": {"method": "r²SCAN+rVV10", "program": "dft", "energy_above_hull_meV_per_atom": 33, "band_gap_eV": 5.78, "band_gap_with_spin_orbit_eV": 5.78, "magnetic_order": "none"}, "notes_on_the_results": {"notes": ["The remaining notes are on the crystal's structure and ground state.", "The crystal's relaxation began in space group P1 with 15 atoms in the primitive cell, and ended within 0.03 Å of the higher symmetry of space group C2.", "The crystal lies 33 meV per atom above another structure of this formula, one built by analogy with a form of AgSb₂F₁₂, in space group P-1."], "on_the_method": {"known_error": "In our tests on 19 halides to which it gave over 6 eV, HSE06 was 2 eV narrower than the measured gap on average."}}, "run_times": {"this_property": ["HSE06 single point with band energies, 2 runs (15 atoms): 14 s (24 k-points, bands at 1 k-point) and 25 s (32 k-points, bands at 5 k-points) on 16 vCPUs (AMD EPYC).", "HSE06+SOC single point with band energies (15 atoms, 24 k-points, bands at 1 k-point): 87 s on 16 vCPUs (AMD EPYC).", "Together these used 34 vCPU-minutes."]}}